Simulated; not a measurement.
{"formula": "FeSb2", "space_group": "Pnnm", "property": "electric field gradients and quadrupole couplings", "method": {"name": "r²SCAN", "program": "dft", "known_error": "In our tests on 74 crystals, none a known magnet or with a U, 83 quadrupole couplings lay typically 10% from the measured ones, but small ones can be far off, and in four salts with nearly degenerate d orbitals Fe's Mössbauer splittings were mostly 1.6 to 3 times too large."}, "notes": ["The gradients are for atoms at rest. Vzz is the tensor's principal value of largest size. A coupling is the size of eQVzz/h, for the isotope's tabulated quadrupole moment Q (Stone, IAEA, INDC(NDS)-0833, 2021).", "Spin–orbit coupling is left out, which can move the gradients at and beside Sb. In our tests it moved some heavy elements' by next to nothing, and Bi's in Bi₂Se₃ by over half.", "The remaining notes are on the crystal's structure and ground state.", "r²SCAN puts the magnetic metals Cr, Fe and Co too low in energy beside many of their compounds, so one that has been made can seem unstable, most of all where that element is among its competing phases.", "A non-collinear magnetic order, of which none was calculated, may be lower.", "r²SCAN can give a metal moments that are too large, or that the real one lacks, and can choose the wrong order."], "caution": "Some of these results are doubtful; see the notes after them.", "structure": {"cell": {"a": 5.706, "b": 6.538, "c": 3.398}, "sites": [["Fe", "2a", 0, 0, 0], ["Sb", "4g", 0.1959, 0.3587, 0]], "relaxed_in": "r²SCAN", "starting_structure": "a measured one from the Crystallography Open Database"}, "values": {"sites": {"Fe": {"Vzz_1e21_V_per_m2": -7.29, "asymmetry": 0.88}, "Sb": {"Vzz_1e21_V_per_m2": -24.9, "asymmetry": 0.27, "isotope": "121Sb", "quadrupole_coupling_size_MHz": 327, "highest_NQR_line_MHz": 96.8}}}, "ground_state": {"method": "r²SCAN", "program": "dft", "energy_above_hull_meV_per_atom": 72, "magnetic_order": "antiferromagnetic"}, "notes_on_the_results": {"notes": ["By Löwdin's projections, Sb's p orbital along the axis of Vzz holds 1.28 electrons, and the two across it 1.06 each on average. These counts move charge from anions to cations, so they compare only between sites with like neighbours, and to about 0.03 electron. In our tests such counts followed large changes of a gradient, but not always those of about 10%.", "At Fe, a coarser mesh of k-points may change the gradient by up to a quarter, or by 0.04 × 10²¹ V/m² where it is small.", "The gradients are those of the magnetic state, whose order, uneven filling of the orbitals or slight distortion can give a site a gradient or an asymmetry that the structure's symmetry forbids. Where it makes a site's atoms differ, the largest is given. Vzz runs from −24.9 to −18.4 at Sb and from −7.29 to +4.64 at Fe. An NQR line leaves out the hyperfine field of that order, which would split it.", "Where the asymmetry is near 1, Vzz's sign and axis say little.", "The remaining notes are on the crystal's structure and ground state.", "Its cell's c ends 6% longer than in the measured structure from which it began, which is beyond the usual error.", "In its magnetic order, a distortion strains the crystal by up to 0.2% and shifts atoms by up to 0.07 Å, which is averaged out in the structure that is given."]}, "run_times": {"this_property": ["r²SCAN single point with electric field gradients (24 atoms, 432 k-points, spin-polarised): 2.5 min on 32 vCPUs (AMD EPYC).", "r²SCAN single point with electric field gradients (24 atoms, 224 k-points, spin-polarised): 2.0 min on 16 vCPUs (AMD EPYC).", "r²SCAN single point (24 atoms, 224 k-points, spin-polarised): 2.7 min on 16 vCPUs (AMD EPYC).", "Together these used 2.6 vCPU-hours."]}}